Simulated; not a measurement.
{"formula": "BaCoV2O8", "space_group": "P-3", "property": "lattice thermal conductivity", "of": {"temperature_K": 600}, "method": {"name": "the phonons' Boltzmann equation with three-phonon, four-phonon and isotope scattering but none by spins, and wave-like tunnelling between branches, on forces from r²SCAN+U", "program": "The DFT code, phono3py 4.13 and FourPhonon 1.3, with our own scripts for the force constants", "known_error": "In our test of r²SCAN near 300 K on 7 crystals with such strongly damped phonons, it was typically a factor of 1.4 from the measured value, and mostly too low. None of those was a metal or a magnet, or held hydrogen."}, "notes": ["The crystal is taken as perfectly ordered, and any mixing of its elements on one kind of site, as in a solid solution, would usually lower the conductivity, and greatly if their masses differ widely.", "The conductivity is a mean over directions, for the perfect lattice as it is at 0 K, whether or not that survives to this temperature.", "The force constants were fitted to the forces in 118 randomly displaced supercells, with Born charges found by perturbation theory with PBEsol+U, on the crystal as relaxed in that, with a U of 3.32 eV on Co and 2.4 eV on V.", "The forces are those of the ferromagnetic state that was calculated, at 0 K. Heat that the spins carry is left out, and so is their scattering of phonons. That scattering would lower the lattice's part, above all where the spins are disordered. In our test at 300 K, MnF₂, MnO and MnTe, and NiO and Fe₂O₃ with a U, came out at 0.7 to 1.4 times their measured conductivities, but Cr₂O₃ at 3.4 times.", "The strongest bonds set the cubic forces' share, which says little of a loosely held atom.", "The carriers' medians are weighted by the heat that each mode carries, and that of the free path needn't be the product of the other two. These medians follow whichever modes still carry the heat, so more scattering can raise them.", "Branches are counted from the lowest at each wavevector.", "The phonons' mesh has 847 wavevectors, and a listed mode's share of the heat is that of all its equivalent wavevectors together. The modes nearest Γ also stand for the longer waves that the mesh misses, so their shares, and those of the lowest frequencies, depend on the mesh.", "Tunnelling between branches is in the conductivity, and is left out of the shares of the heat and of the medians.", "An element's sites are numbered in the order in which the structure lists them.", "The heat capacity and the diffusivity too are the vibrations' alone.", "Wavevectors q are in the reciprocal axes of the conventional cell.", "The remaining notes are on the crystal's structure and ground state.", "In our tests on oxides, the gap in r²SCAN with a U missed measured ones by 0.5 eV on average, and was about as often too wide as too narrow.", "r²SCAN+U can choose the wrong magnetic order, or give one to a crystal that really has none."], "caution": "Some of these results are doubtful; see the notes after them.", "structure": {"cell": {"a": 5.106, "c": 7.211}, "sites": [["Ba", "1a", 0, 0, 0], ["Co", "1b", 0, 0, 0.5], ["V", "2d", "1/3", "2/3", 0.2891], ["O", "2d", "1/3", "2/3", 0.0595], ["O", "6g", 0.0417, 0.31, 0.3477]], "relaxed_in": "r²SCAN+U (U = 2.3 eV on Co and 1 eV on V)", "starting_structure": "a calculated one from the Alexandria database"}, "values": {"conductivity_W_per_m_K": 1.7, "conductivity_by_axis_W_per_m_K": {"a": 1.9, "b": 1.9, "c": 1.2}, "isotopically_pure_conductivity_W_per_m_K": 1.7, "conductivity_in_100_nm_grains_W_per_m_K": 1.5, "conductivity_by_axis_within_one_100_nm_grain_W_per_m_K": {"a": 1.7, "b": 1.7, "c": 1.1}, "frequency_below_which_heat_is_carried_in_100_nm_grains_cm-1": {"50%": 83, "90%": 444}, "percent_of_heat_by_the_lowest_three_branches_in_100_nm_grains": 50, "lattice_thermal_diffusivity_mm2_per_s": 0.6, "isochoric_heat_capacity_MJ_per_m3_K": 2.77, "heat_carriers": {"median_free_path_nm": 3.2, "median_speed_km_per_s": 2.4, "median_lifetime_ps": 1.8, "percent_of_heat_capacity_that_carries_half_the_heat": 1.5}, "frequency_below_which_heat_is_carried_cm-1": {"50%": 62, "90%": 430}, "percent_of_heat_by_frequency_cm-1": {"0 to 100": 60, "100 to 200": 13, "200 to 300": 9, "300 to 400": 7, "400 to 500": 6, "500 to 600": 1, "600 to 700": 0, "700 to 800": 3, "over 800": 2}, "percent_of_heat_by_branch": {"1": 21, "2": 18, "3": 18, "4": 3, "5": 4, "6": 2, "7 to 36": 34}, "modes_that_carry_the_most_heat": [{"branch": 1, "at": "q = (1/11, 0, 0)", "equivalent_wavevectors": 6, "frequency_cm-1": 20, "speed_km_per_s": 2.8, "lifetime_ps": 30, "percent_of_heat": 6.4}, {"branch": 3, "at": "q = (1/11, 0, 0)", "equivalent_wavevectors": 6, "frequency_cm-1": 31, "speed_km_per_s": 4.3, "lifetime_ps": 11, "percent_of_heat": 5.7}, {"branch": 2, "at": "q = (1/11, 0, 0)", "equivalent_wavevectors": 6, "frequency_cm-1": 23, "speed_km_per_s": 3.4, "lifetime_ps": 13, "percent_of_heat": 4.2}, {"branch": 2, "at": "q = (0, 1/11, 1/7)", "equivalent_wavevectors": 6, "frequency_cm-1": 30, "speed_km_per_s": 3.0, "lifetime_ps": 9.9, "percent_of_heat": 2.1}, {"branch": 3, "at": "q = (1/11, 0, 1/7)", "equivalent_wavevectors": 6, "frequency_cm-1": 46, "speed_km_per_s": 4.4, "lifetime_ps": 3.8, "percent_of_heat": 1.8}, {"branch": 2, "at": "q = (1/11, 0, 1/7)", "equivalent_wavevectors": 6, "frequency_cm-1": 28, "speed_km_per_s": 2.9, "lifetime_ps": 8.0, "percent_of_heat": 1.7}, {"branch": 3, "at": "q = (0, 1/11, 1/7)", "equivalent_wavevectors": 6, "frequency_cm-1": 45, "speed_km_per_s": 4.4, "lifetime_ps": 3.4, "percent_of_heat": 1.6}, {"branch": 3, "at": "q = (0, 0, 1/7)", "equivalent_wavevectors": 2, "frequency_cm-1": 28, "speed_km_per_s": 4.2, "lifetime_ps": 9.5, "percent_of_heat": 1.6}], "heat_capacity_weighted_anharmonic_linewidth_percent_of_frequency": 5.4, "cubic_forces_at_classical_thermal_displacements_percent_of_harmonic": 22, "four_phonon_percent_of_heat_carrying_phonons_scattering": 14, "tunnelling_percent_of_conductivity": 30}, "ground_state": {"method": "r²SCAN+U", "program": "dft", "energy_above_hull_meV_per_atom": 83, "magnetic_order": "ferromagnetic", "kind_of_order_is_decided_in_this_method": false}, "notes_on_the_results": {"notes": ["Those differ slightly, which adds to the error of any difference between the runs, and can by itself fail a check.", "The conductivity would be 13% higher without four-phonon scattering, and unchanged in the relaxation-time approximation.", "Our own correction for the longest sound waves, which phono3py's mesh samples poorly, gives 9% of the conductivity.", "The grains' walls are taken to scatter every phonon. The conductivity in grains includes 0.50 W/(m K) of tunnelling, which was calculated again with the walls' scattering added to the modes' widths. The values by axis within one grain include tunnelling.", "Tunnelling isn't calculated again for the mean values without four-phonon scattering and with one isotope of each element, but is held at 0.50 W/(m K).", "By the fitted force constants, the lowest optical mode at Γ is 87 cm⁻¹, moving the atoms mostly perpendicular to c, with 68% of its kinetic energy on Ba and 14% on O (10% on O2); and the lowest mode of the waves that double the cell, at A, is 58 cm⁻¹, moving the atoms mostly perpendicular to c, with 85% of its kinetic energy on Ba and 10% on O. A mode can be low because its atoms are heavy, so these shares needn't show which atom is held most loosely.", "At 600 K its phonons are strongly damped. Heat then also shifts their frequencies, which is left out, and can change the value by a third or more.", "A separate calculation of its harmonic spectrum, by frozen waves, found no imaginary mode at its own wavevectors.", "The remaining notes are on the crystal's structure and ground state.", "The magnetic order is undecided, since the lowest states are too close to rank with confidence."]}, "run_times": {"this_property": ["Drawing of randomly displaced supercells: 1 s on 4 vCPUs (AMD EPYC).", "r²SCAN+U single point, 122 runs (spin-polarised): from 13 s (36 atoms, 2×2×2 k-mesh) to 4.9 min (60 atoms, 2×2×2 k-mesh) on 16 vCPUs, summing to 2.2 h.", "PBEsol+U single point (12 atoms, 72 k-points, spin-polarised): 15 s on 4 vCPUs (Intel Xeon).", "PBEsol+U search for the lowest filling of the orbitals, 2 runs (12 atoms, 18 k-points, spin-polarised, light settings): 5 to 96 s each on 4 vCPUs (Intel Xeon).", "PBEsol+U single point, 8 runs (12 atoms, spin-polarised): from 5 s (36 k-points, light settings) to 52 s (72 k-points) on 4 vCPUs (Intel Xeon), summing to 3.2 min.", "PBEsol+U relaxation (12 atoms, 72 k-points, spin-polarised, 7 steps): 15 s on 4 vCPUs (Intel Xeon).", "PBEsol+U single point with band energies, 2 runs (12 atoms, 288 k-points, spin-polarised): 5 s (bands at 43 k-points) and 14 s (bands at 69 k-points) on 16 vCPUs.", "PBEsol+U single point with band energies (12 atoms, 288 k-points, bands at 21 k-points, spin-polarised): 21 s on 4 vCPUs (Intel Xeon).", "PBEsol+U DFPT permittivity and Born charges with their ground state (12 atoms, 144 k-points, further k-points of its own for the field's response, spin-polarised): 21 s on 16 vCPUs (AMD EPYC).", "phono3py and FourPhonon, phonon Boltzmann transport with three-phonon scattering and randomly sampled four-phonon processes, after a fit of force constants to given forces (12 atoms, 847 three-phonon q-points): 5.2 min on 16 vCPUs (Intel Xeon).", "Together these used 38 vCPU-hours."]}}